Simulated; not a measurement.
{"formula": "Gd2Zn17", "space_group": "P6_3/mmc", "property": "magnetic ground state among collinear orders", "method": {"name": "r²SCAN", "program": "dft", "known_error": "On compounds whose moments are Gd's in our tests, it told rightly whether a magnet has a net moment or is an antiferromagnet in 74 of 88, and gave a net moment to 14 of the 68 antiferromagnets. Its competing phases and elements may have used any of our builds. Put on one zero, their energies agreed within 0.13 meV per atom in nine of ten, but about one magnetic run in fifty ended in another state."}, "notes": ["The moments are spins alone, and a site's is that within a sphere whose radius is about 0.4 of its atom's shortest bond.", "A label such as Gd1 counts that element's sites, in the structure's order.", "r²SCAN can choose the wrong magnetic order in a metal."], "caution": "Some of these results are doubtful; see the notes after them.", "structure": {"cell": {"a": 8.882, "c": 8.654}, "sites": [["Gd", "2b", 0, 0, 0.25], ["Gd", "2c", "1/3", "2/3", 0.25], ["Zn", "4f", "1/3", "2/3", 0.6018], ["Zn", "6g", 0.5, 0, 0], ["Zn", "12j", 0.3701, 0.0405, 0.25], ["Zn", "12k", 0.1624, 0.3248, 0.0195]], "relaxed_in": "r²SCAN", "starting_structure": "a calculated one from the Materials Project"}, "values": {"magnetic_order": "ferrimagnetic", "kind_of_order_is_decided_in_this_method": false, "net_moment_μB_per_formula_unit": 0.27, "magnetisation_T": 0.011, "site_moments_μB": {"Gd1": 7.18, "Gd2": -7.11}, "spin_polarisation_at_fermi_level_percent": -15, "list_of_orders": [{"order": "spins opposed in all of the Gd1–Gd1 pairs at 4.33 Å and none of the Gd1–Gd2 pairs at 5.13 Å", "energy_meV_per_magnetic_atom": -12.0}, {"order": "spins opposed in half of the Gd1–Gd1 pairs at 4.33 Å and all of the Gd1–Gd2 pairs at 5.13 Å", "energy_meV_per_magnetic_atom": -11.9}, {"order": "the ground state's order (spins opposed in none of the Gd1–Gd1 pairs at 4.33 Å and all of the Gd1–Gd2 pairs at 5.13 Å)", "energy_meV_per_magnetic_atom": -11.3}, {"order": "parallel spins", "energy_meV_per_magnetic_atom": 0}]}, "ground_state": {"method": "r²SCAN", "program": "dft", "energy_above_hull_meV_per_atom": 0}, "notes_on_the_results": {"notes": ["By their coarse meshes of k-points, the list's energies can be several meV off.", "The polarisation is averaged over about 0.1 eV, and is negative since it favours the minority spin.", "The magnetic order is undecided, since the lowest states are too close to rank with confidence. One of them has a net moment of 7.3 μB per formula unit, and the values are for another. Its opposed Gd moments are equal, as in an antiferromagnet, and it counts as ferrimagnetic only because no symmetry relates their sites. Spins are parallel out to 4.33 Å, and opposed in all of the Gd1–Gd2 pairs at 5.13 Å and in all at 6.71 Å.", "This is the lowest state found from 14 collinear starts. The list's distances and energies, per Gd, are from rougher runs with fewer k-points, on the structure relaxed from parallel spins. With the full k-points, and relaxed only where that promised a gain, this state lies 9.9 meV per Gd below parallel spins. Relaxing this order promised next to no gain, so its structure is the one to which the parallel start relaxed. The order that is lowest in the list ends 0.3 meV per Gd above this one. The list leaves out further states, from −9.8 up."]}}